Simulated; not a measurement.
{"formula": "La2MgMoO6", "space_group": "P2_1/c", "property": "Bader charges", "method": {"name": "r²SCAN+U (U = 2.7 eV on Mo), with Bader's analysis of the density", "program": "our DFT code", "known_error": "In our tests on over 100 crystals, our DFT code's and VASP's mean charges of an element differed by 0.01 e in the median, and by about 0.3 e at most, in perchlorates, where our DFT code's match a calculation with all the electrons."}, "notes": ["A Bader charge is not an oxidation state: in a salt it's usually smaller, and in an alloy it also counts how the atoms share the space.", "Our own script averages the atoms' charges, and gives any maximum of the density on a bond between two like atoms of a non-metal or metalloid to those atoms.", "The remaining notes are on the crystal's structure and ground state.", "The gap in r²SCAN+U may be too narrow, but a U on Mo or W can also open a gap in a crystal that is really a metal.", "r²SCAN+U can choose the wrong magnetic order, or give one to a crystal that really has none."], "structure": {"cell": {"a": 5.643, "b": 5.705, "c": 9.675, "beta": 125.12}, "sites": [["La", "4e", 0.2356, 0.0417, 0.7477], ["Mg", "2a", 0, 0, 0], ["Mo", "2d", 0.5, 0, 0.5], ["O", "4e", 0.1556, 0.2099, 0.4508], ["O", "4e", 0.25, 0.7159, 0.4536], ["O", "4e", 0.342, 0.0222, 0.2538]], "relaxed_in": "r²SCAN+U (U = 2.7 eV on Mo)", "starting_structure": "a calculated one from the Alexandria database"}, "values": {"mean_charges_e": {"La": 2.14, "Mg": 1.76, "Mo": 2.3, "O": -1.39}, "mean_basin_volumes_Å3": {"La": 17.7, "Mg": 4.5, "Mo": 10.2, "O": 12.9}}, "ground_state": {"method": "r²SCAN+U", "program": "our DFT code", "energy_above_hull_meV_per_atom": 0, "magnetic_order": "antiferromagnetic"}, "run_times": {"this_property": ["Our DFT code, r²SCAN+U single point with Bader charges (40 atoms, 96 k-points, spin-polarised): 3.2 min on 16 vCPUs (AMD EPYC)."]}}